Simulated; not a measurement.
{"formula": "Sr2CeMnO6", "space_group": "P2_1/c", "property": "magnetic ground state among collinear orders", "method": {"name": "r²SCAN+U (U = 1 eV on Ce and 1.7 eV on Mn)", "program": "dft", "known_error": "On oxides and halides with a U in our tests, it told rightly whether a magnet has a net moment or is an antiferromagnet in 158 of 184, missed measured ordered moments by 0.3 μB on average, and gave an order to 10 of 11 that really have none."}, "notes": ["The moments are spins alone, and a site's is that within a sphere whose radius is about 0.4 of its atom's shortest bond.", "In our tests on oxides, the gap in r²SCAN with a U missed measured ones by 0.5 eV on average, and was about as often too wide as too narrow."], "caution": "Some of these results are doubtful; see the notes after them.", "values": {"magnetic_order": "antiferromagnetic", "kind_of_order_is_decided_in_this_method": true, "net_moment_μB_per_formula_unit": 0.0, "site_moments_μB": {"Mn": [2.65, -2.65]}, "list_of_orders": [{"order": "spins opposed in 2/3 of the Mn–Mn pairs at 5.74 Å and 1/3 at 5.76 Å", "energy_meV_per_magnetic_atom": -5.8}, {"order": "the ground state's order (spins opposed in 2/3 of the Mn–Mn pairs at 5.74 Å and 2/3 at 5.76 Å)", "energy_meV_per_magnetic_atom": -5.7}, {"order": "spins opposed in none of the Mn–Mn pairs at 5.74 Å and all at 5.76 Å", "energy_meV_per_magnetic_atom": -5.3}, {"order": "spins opposed in 1/3 of the Mn–Mn pairs at 5.74 Å and 2/3 at 5.76 Å", "energy_meV_per_magnetic_atom": -5.0}, {"order": "parallel spins", "energy_meV_per_magnetic_atom": 0}]}, "structure": {"cell": {"a": 5.761, "b": 5.744, "c": 9.921, "beta": 125.07}, "sites": [["Sr", "4e", 0.258, 0.0241, 0.7519], ["Ce", "2a", 0, 0, 0], ["Mn", "2d", 0.5, 0, 0.5], ["O", "4e", 0.2046, 0.0108, 0.2687], ["O", "4e", 0.2766, 0.7059, 0.0341], ["O", "4e", 0.3311, 0.2393, 0.034]], "relaxed_in": "r²SCAN+U (U = 1 eV on Ce and 1.7 eV on Mn)", "starting_structure": "a calculated one from the Alexandria database"}, "ground_state": {"method": "r²SCAN+U", "program": "dft", "energy_above_hull_meV_per_atom": 47}, "notes_on_the_results": {"notes": ["By their coarse meshes of k-points, the list's energies can be several meV off.", "With no atom moved, an order that alternates from cell to cell lies 0.5 meV per Mn lower than the order that the search found.", "Spins are opposed in 2/3 of the Mn–Mn pairs at 5.74 Å and in 2/3 at 5.76 Å. The spins form alternating (001) layers, 4.1 Å apart.", "This is the lowest state found from nine collinear starts. The list's distances and energies, per Mn, are from rougher runs with fewer k-points, on the structure relaxed from parallel spins. With the full k-points, and relaxed only where that promised a gain, this state lies 5.7 meV per Mn below parallel spins. Relaxing this order promised next to no gain, so its structure is the one to which the parallel start relaxed. The order that is lowest in the list has no final run to set against this one, so the pattern of the opposed spins is in doubt. The list leaves out further states, from −3.4 up."]}}